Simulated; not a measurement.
{"series": "Films of CaCu2Si2 (space group I4/mmm) with diffuse faces", "what_changes": "the face and the current's direction", "about": "These values are gathered from the members' own records, and the series may have further members that aren't given here. A pair of members is compared in the methods that have both. The methods disagree on it if two put it in opposite orders, each by more than any stated margin, and it's otherwise too close to tell if one is within that margin. Signs are counted likewise. A percentage is null where the mean size is within the margin. Agreement between methods doesn't show that they're right.", "quantities": [{"quantity": "the resistivity at 10 nm and 295 K, in µΩ cm", "methods_and_checks": ["Plane-wave PAW DFT, on perfect crystals, each at its functional's own 0 K lattice. Each film or square line is a flawless single crystal at 295 K, with the bulk's bands, and with walls that are assumed to scatter every electron diffusely. Grain boundaries, liners, surface states and confinement are left out, so the narrowest widths only show that model's limit. It's solved in the relaxation-time approximation, in which each state takes the transport time of the nearest patch of the Fermi surface in the bulk's full Boltzmann solution for scattering by phonons. A mean is over 192 evenly spread orientations, as for long grains in series. This model passed its lab check on elemental metals' films. With diffuse faces the main method differed from 16 measured rises in resistivity of thin single-crystal films, of 6 elemental metals and nearly all from one laboratory, by 39% on average (12 too low), where our limit for passing is 50%, and gave about half of the one magnet's. It differed from 12 less certain values by a factor of 1.5 on average. An earlier study of this model missed a stricter limit on more films. Lines are unchecked. No compound has a firm check. The indices count a conventional cell whose a, b and c are 4.04, 4.04 and 9.85 Å."], "members": [{"member": "(001), with the current along [100]", "r²SCAN": 15.1, "PBEsol": 14.9, "RPBE": 16.8}, {"member": "(001), with the current at right angles to [100]", "r²SCAN": 15.1, "PBEsol": 14.9, "RPBE": 16.8}, {"member": "(100), with the current along [010]", "r²SCAN": 16.5, "PBEsol": 16.2, "RPBE": 17.5}, {"member": "(100), with the current at right angles to [010]", "r²SCAN": 10.9, "PBEsol": 10.5, "RPBE": 11.2}, {"member": "(110), with the current along [1-11]", "r²SCAN": 12.4, "PBEsol": 12.1, "RPBE": 13.0}, {"member": "(110), with the current at right angles to [1-11]", "r²SCAN": 14.5, "PBEsol": 14.3, "RPBE": 15.6}, {"member": "(101), with the current along [010]", "r²SCAN": 17.0, "PBEsol": 16.8, "RPBE": 18.2}, {"member": "(101), with the current at right angles to [010]", "r²SCAN": 11.9, "PBEsol": 11.5, "RPBE": 12.3}, {"member": "(111), with the current along [1-10]", "r²SCAN": 15.6, "PBEsol": 15.5, "RPBE": 17.0}, {"member": "(111), with the current at right angles to [1-10]", "r²SCAN": 11.5, "PBEsol": 11.1, "RPBE": 11.9}], "agreement": {"margin": 0.1, "all methods": {"on_each_member's_sign": {"agree": 10, "disagree": 0}, "on_each_pair's_order": {"agree": 44, "disagree": 0, "too_close_to_tell": 1}}, "PBEsol against r²SCAN": {"on_each_member's_sign": {"agree": 10, "disagree": 0}, "on_each_pair's_order": {"agree": 44, "disagree": 0, "too_close_to_tell": 1}, "mean_difference": -0.27, "mean_absolute_difference_as_percent_of_the_mean_size": 1.9, "mean_absolute_difference_in_changes_between_members_as_percent_of_their_mean_size": 4.7}, "RPBE against r²SCAN": {"on_each_member's_sign": {"agree": 10, "disagree": 0}, "on_each_pair's_order": {"agree": 44, "disagree": 0, "too_close_to_tell": 1}, "mean_difference": 0.98, "mean_absolute_difference_as_percent_of_the_mean_size": 7.0, "mean_absolute_difference_in_changes_between_members_as_percent_of_their_mean_size": 24.4}}}]}